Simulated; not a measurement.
{"formula": "Ca2Ni4Sb3As", "space_group": "P-4m2", "property": "electric field gradients and quadrupole couplings", "method": {"name": "r²SCAN", "program": "our DFT code", "known_error": "In our tests on 74 crystals, 83 quadrupole couplings of various elements lay typically 10% from the measured ones, and within 25% four times in five, though small ones can be far off."}, "notes": ["The gradients are for atoms at rest. Vzz is the tensor's principal value of largest size. A coupling is the size of eQVzz/h, for the isotope's tabulated quadrupole moment Q (Stone, IAEA, INDC(NDS)-0833, 2021). A site's number counts its element's sites in the structure's order.", "Spin–orbit coupling is left out, which can move the gradients at and beside Sb. In our tests it moved some heavy elements' by next to nothing, and Bi's in Bi₂Se₃ by over half."], "caution": "Some of these results are doubtful; see the notes after them.", "values": {"sites": {"Ca": {"Vzz_1e21_V_per_m2": 0.43, "asymmetry": 0.58, "isotope": "43Ca", "quadrupole_coupling_size_MHz": 0.428, "highest_NQR_line_MHz": 0.089}, "Ni1": {"Vzz_1e21_V_per_m2": -0.28, "asymmetry": 0.0, "isotope": "61Ni", "quadrupole_coupling_size_MHz": 1.1, "highest_NQR_line_MHz": 0.55}, "Ni2": {"Vzz_1e21_V_per_m2": -0.39, "asymmetry": 0.0, "isotope": "61Ni", "quadrupole_coupling_size_MHz": 1.51, "highest_NQR_line_MHz": 0.757}, "Ni3": {"Vzz_1e21_V_per_m2": -1.48, "asymmetry": 0.62, "isotope": "61Ni", "quadrupole_coupling_size_MHz": 5.8, "highest_NQR_line_MHz": 3.08}, "Sb1": {"Vzz_1e21_V_per_m2": -17.7, "asymmetry": 0.0, "isotope": "121Sb", "quadrupole_coupling_size_MHz": 232, "highest_NQR_line_MHz": 69.6}, "Sb2": {"Vzz_1e21_V_per_m2": 0.39, "asymmetry": 0.7, "isotope": "121Sb", "quadrupole_coupling_size_MHz": 5.06, "highest_NQR_line_MHz": 1.41}, "As": {"Vzz_1e21_V_per_m2": -12.1, "asymmetry": 0.0, "Vzz_axis": "along c", "isotope": "75As", "quadrupole_coupling_size_MHz": 91.2, "highest_NQR_line_MHz": 45.6}}}, "structure": {"cell": {"a": 4.342, "c": 10.015}, "sites": [["Ca", "2g", 0, 0.5, 0.2494], ["Ni", "1a", 0, 0, 0], ["Ni", "1b", 0.5, 0.5, 0], ["Ni", "2g", 0, 0.5, 0.6181], ["Sb", "1c", 0.5, 0.5, 0.5], ["Sb", "2g", 0, 0.5, 0.868], ["As", "1d", 0, 0, 0.5]], "relaxed_in": "r²SCAN", "starting_structure": "a calculated one from the Alexandria database"}, "ground_state": {"method": "r²SCAN", "program": "our DFT code", "energy_above_hull_meV_per_atom": 35, "magnetic_order": "none"}, "notes_on_the_results": {"notes": ["By Löwdin's projections, As's p orbital along the axis of Vzz holds 1.40 electrons, and the two across it 1.15 each on average. These counts move charge from anions to cations, so they compare only between sites with like neighbours, and to about 0.03 electron. In our tests such counts followed large changes of a gradient, but not always those of about 10%.", "The gradient at Ni1, Ni2 and Ni3 is less sure than the known error says. In our repeats of gradients over 0.3 × 10²¹ V/m² that passed our other checks, our DFT code's and VASP's sizes differed by over a quarter at 17 of 48 sites of Ni and 12 of 44 of Ir, against 4% of all others.", "At Ca, Ni1, Ni2, Ni3, Sb1 and Sb2, a coarser mesh of k-points may change the gradient by up to a quarter, or by 0.04 × 10²¹ V/m² where it is small."]}, "run_times": {"this_property": ["Our DFT code, r²SCAN single point with electric field gradients (10 atoms, 2,048 k-points): 34 s on 16 vCPUs (AMD EPYC).", "Our DFT code, r²SCAN single point with electric field gradients (10 atoms, 968 k-points): 1.8 min on 4 vCPUs (Intel Xeon).", "Our DFT code, r²SCAN single point (10 atoms, 486 k-points): 94 s on 4 vCPUs (Intel Xeon).", "Together these used 22 vCPU-minutes."]}}